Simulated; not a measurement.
{"subject": "Segregation of Cu as an interstitial, at charge +1, to the Σ5 (001) twist boundary of Si (diamond)", "series": ["Guests as interstitials at the Σ5 (001) twist boundary of Si (diamond), in which the guest or its charge changes", "Cu as an interstitial, at charge +1, at the grain boundaries of Si (diamond), in which the boundary changes"], "method": "Plane-wave PAW r²SCAN, at a cutoff of 450 eV, with no spin–orbit coupling, zero-point energy or entropy. The periodic cell has 252 sites and one guest for every 1.48 nm² of the boundary, 12.2 Å from its images. Its size is fixed, and its second boundary is 15.7 Å away. The learned potential PET-MAD proposed forms at the boundary from 104 starts, and another from 300 more. r²SCAN relaxed 27 of those forms, mostly the likeliest to be lowest, and then 9 distortions of its lowest. The perfect crystal, in a cell of 216 sites, was searched likewise. Throughout, the perfect crystal included, the guest is an added atom. It may prefer another sort of site, which isn't compared here. The boundary has more symmetry than the whole cell, so some of the forms that were relaxed may be near copies. Only the lowest of any that match is listed. A guest beside a vacancy wasn't tried, and a large one may lie lower there. Relaxations ran to 0.015 eV/Å, looser than the program's default, on 4 k-points with a Gaussian smearing of 0.01 eV. Each energy is a single point, with a search for lower electronic states, extrapolated to no smearing. The other cells' meshes are about as dense. The other methods are such single points on r²SCAN's lowest structures, scaled to their own volume of Si: HSE06 (360 eV, lengths × 0.999), DD-PBE0 (360 eV, lengths × 1.0024) and PBEsol (360 eV, lengths × 0.9978). DD-PBE0 is the dielectric-dependent hybrid, with 8.5% of exact exchange, from r²SCAN's ε∞ of the crystal. The hybrids' search is the program's lighter one, without its test of stability. The cell's charge is fixed, on a uniform background. No energy or level is corrected for its images, whose effect only partly cancels between sites, and the boundary has no space charge of its own. Levels are one-electron energies, averaged over the k-points and counted from the perfect crystal's valence edge in the same method. Up to four near the gap are listed, if they lie in it or have a fifth of their weight near the guest. Neighbours are an element's atoms up to 1.25 times as far as its nearest. A Bader charge is left out where the program warned that the basins are ill-defined. A segregation energy is a form's energy less that of the guest's lowest form in the perfect crystal, so a negative one means that the boundary binds it. For that, the perfect crystal's form was copied to places in the middle of a grain of the same cell and relaxed there, and their mean is the zero. The other methods take one copy, and are corrected by how far that lies from the mean in r²SCAN. Whether the guest would dissolve or precipitate isn't tested.", "known_errors": "In our tests on 11 cases in semiconductors, twice the area moved the lowest segregation energy by 0.02 eV on average (5% of the mean size, and at most 0.15 eV). Harder searches on other potentials found a form over 0.05 eV lower, in the bulk or at the boundary, in none of 20 random cases.", "lab_check": "Too few measurements could be compared to pass or fail our segregation energies in semiconductors. The mean error of r²SCAN was 0.62 eV for 3 enthalpies in polycrystalline Si (52% of their size, with all of ours too weakly bound). The median of three of our higher-energy boundaries stood for a polycrystal.", "clean_boundary": {"method": "r²SCAN", "crystal": "diamond", "sigma": 5, "disorientation_deg": 36.87, "energy_J_m2": 0.833, "excess_volume_A": -0.2, "work_of_separation_J_m2": 2.68, "roomiest_hole_radius_A": 2.56, "roomiest_hole_radius_in_the_bulk_A": 2.36, "repeat_in_coincidence_cells": 1, "found_by": "A search of 7,243 trials on interatomic potentials, ranked by the learned PET-MAD, varied the grains' slide, the boundary's number of atoms and its repeat, at the crystal's composition. r²SCAN relaxed the lowest candidates, and this is the lowest of those that ended soundly, or the simplest that ties with it. Another form lies within 3% of its energy."}, "gap_of_the_perfect_crystal_eV": {"r²SCAN": 0.77, "HSE06": 1.14, "DD-PBE0": 0.99, "PBEsol": 0.47}, "in_the_perfect_crystal": [{"form": "interstitial", "r²SCAN": {"nearest_site_of_the_clean_cell_A": 2.36, "guest_to_neighbours_A": {"Si": [2.43, 2.43, 2.43, 2.43, 2.74, 2.74, 2.74, 2.74, 2.74, 2.74]}, "guest_Voronoi_volume_A3": 15.2, "largest_move_of_the_host_A": 0.07, "guest_Bader_charge_e": 0.21, "levels": [{"eV": 0.75, "filling": 0.0, "share_on_the_guest": 0.09, "share_within_3.2_A": 0.26}]}}], "in_a_grains_middle": [{"form": "interstitial", "r²SCAN": {"nearest_site_of_the_clean_cell_A": 2.33, "guest_to_neighbours_A": {"Si": [2.41, 2.43, 2.44, 2.45, 2.69, 2.7, 2.72, 2.73, 2.79, 2.85]}, "guest_Voronoi_volume_A3": 15.3, "largest_move_of_the_host_A": 0.08, "guest_Bader_charge_e": 0.2, "levels": [{"eV": 0.7, "filling": 0.0, "share_on_the_guest": 0.11, "share_within_3.2_A": 0.31}], "copies_from_their_mean_eV": [-0.02, -0.02, -0.01, 0.01, 0.02, 0.02]}, "HSE06": {"levels": [{"eV": 1.11, "filling": 0.0, "share_on_the_guest": 0.09, "share_within_3.2_A": 0.29}]}}], "at_the_boundary": [{"form": "interstitial, on the plane", "r²SCAN": {"nearest_site_of_the_clean_cell_A": 2.33, "guest_to_neighbours_A": {"Si": [2.41, 2.41, 2.54, 2.54, 2.6, 2.6, 2.74, 2.75]}, "guest_Voronoi_volume_A3": 15.5, "largest_move_of_the_host_A": 0.1, "levels": [{"eV": 0.79, "filling": 0.0, "share_on_the_guest": 0.06, "share_within_3.2_A": 0.29}], "segregation_energy_eV": -0.62}, "HSE06": {"levels": [{"eV": 1.16, "filling": 0.0, "share_on_the_guest": 0.06, "share_within_3.2_A": 0.29}]}}, {"form": "interstitial, 1.5 Å from the plane", "r²SCAN": {"nearest_site_of_the_clean_cell_A": 2.38, "guest_to_neighbours_A": {"Si": [2.43, 2.45, 2.51, 2.57, 2.65, 2.68, 2.69]}, "guest_Voronoi_volume_A3": 16.9, "largest_move_of_the_host_A": 0.07, "levels": [{"eV": 0.77, "filling": 0.0, "share_on_the_guest": 0.1, "share_within_3.2_A": 0.3}], "segregation_energy_eV": -0.43}}, {"form": "interstitial, 1.8 Å from the plane", "r²SCAN": {"nearest_site_of_the_clean_cell_A": 2.22, "guest_to_neighbours_A": {"Si": [2.37, 2.44, 2.46, 2.49, 2.5, 2.66, 2.7, 2.85]}, "guest_Voronoi_volume_A3": 16.2, "largest_move_of_the_host_A": 0.15, "levels": [{"eV": 0.72, "filling": 0.0, "share_on_the_guest": 0.1, "share_within_3.2_A": 0.31}], "segregation_energy_eV": -0.43}}, {"form": "interstitial, 1.4 Å from the plane", "r²SCAN": {"nearest_site_of_the_clean_cell_A": 2.38, "guest_to_neighbours_A": {"Si": [2.43, 2.45, 2.51, 2.56, 2.65, 2.68, 2.68, 3.04]}, "guest_Voronoi_volume_A3": 16.9, "largest_move_of_the_host_A": 0.07, "levels": [{"eV": 0.77, "filling": 0.0, "share_on_the_guest": 0.1, "share_within_3.2_A": 0.31}], "segregation_energy_eV": -0.43}}, {"form": "interstitial, 1.9 Å from the plane", "r²SCAN": {"nearest_site_of_the_clean_cell_A": 2.22, "guest_to_neighbours_A": {"Si": [2.37, 2.44, 2.45, 2.49, 2.5, 2.66, 2.71, 2.85]}, "guest_Voronoi_volume_A3": 16.2, "largest_move_of_the_host_A": 0.15, "levels": [{"eV": 0.71, "filling": 0.0, "share_on_the_guest": 0.1, "share_within_3.2_A": 0.31}], "segregation_energy_eV": -0.43}}, {"form": "interstitial, 0.6 Å from the plane", "r²SCAN": {"nearest_site_of_the_clean_cell_A": 2.27, "guest_to_neighbours_A": {"Si": [2.38, 2.39, 2.45, 2.49, 2.5, 2.53, 2.61]}, "guest_Voronoi_volume_A3": 15.9, "largest_move_of_the_host_A": 0.1, "levels": [{"eV": 0.85, "filling": 0.0, "share_on_the_guest": 0.08, "share_within_3.2_A": 0.25}], "segregation_energy_eV": -0.33}}], "lowest_form": {"segregation_energy_eV": {"r²SCAN": -0.62, "HSE06": -0.61, "DD-PBE0": -0.63, "PBEsol": -0.61}, "agreement": "The methods agree on the sign. In r²SCAN, HSE06, DD-PBE0 and PBEsol the boundary binds the guest. They span 0.02 eV, or 3% of the largest."}, "structure": {"about": "The lowest form at the boundary, relaxed in r²SCAN, in Å, from the guest outwards. The boundary is normal to z.", "cell": [[8.608, 8.608, 0.0], [-8.608, 8.608, 0.0], [1.537, -4.303, 33.903]], "atoms": "Cu 0.00 0.00 0.00; Si 0.45 2.02 -1.23; Si -0.46 2.02 1.22; Si 2.48 -0.41 0.37; Si -2.48 -0.41 -0.38; Si -0.95 -1.80 -1.62; Si 0.95 -1.80 1.61; Si 2.04 0.34 -1.80; Si -2.05 0.35 1.80; Si 0.00 -3.23 0.00; Si -0.66 -0.96 3.10; Si 0.66 -0.96 -3.10; Si 2.92 1.45 1.77; Si -2.92 1.45 -1.78; Si 1.11 2.26 3.00; Si -1.11 2.26 -3.01; Si 1.61 3.96 -0.86; Si -1.61 3.97 0.86; Si 0.21 0.72 4.50; Si -0.20 0.72 -4.50; Si 4.28 -1.89 -0.03; Si -4.28 -1.89 0.02; Si -2.55 -2.58 -3.16; Si 2.55 -2.58 3.16; Si 3.35 3.40 0.63; Si -3.35 3.41 -0.63; Si -1.61 -4.67 0.90; Si 1.61 -4.68 -0.90; Si 3.97 0.80 -3.10; Si -3.98 0.80 3.10; Si -1.57 -2.67 4.40; Si 1.56 -2.68 -4.40; Si 0.00 5.43 0.00; Si 4.68 0.78 3.07; Si -4.69 0.79 -3.07; Si 4.18 -3.39 1.81; Si -4.18 -3.39 -1.82; Si -3.64 -0.90 -4.40; Si 3.64 -0.90 4.41; Si -2.56 -4.25 2.99; Si 2.56 -4.25 -3.00; Si -4.41 -3.40 1.86; Si 4.41 -3.40 -1.86; Si 2.57 4.37 -2.97; Si -2.57 4.38 2.97; Si -3.25 2.58 4.39; Si 3.24 2.58 -4.40; Si -1.95 -0.08 -5.81; Si 5.70 1.45 -1.76; Si -5.70 1.44 1.76; Si 1.95 -0.08 5.83; Si 6.12 -0.45 -0.40; Si -6.12 -0.45 0.40; Si -1.55 1.66 5.76; Si 1.55 1.67 -5.78; Si -3.34 -5.21 -0.62; Si 3.34 -5.21 0.62; Si 1.80 4.13 4.36; Si -1.80 4.13 -4.37; Si 1.78 -4.47 4.32; Si -1.78 -4.47 -4.33; Si 4.99 -0.92 -4.41; Si -4.99 -0.92 4.42; Si -0.45 -6.63 1.12; Si 0.45 -6.63 -1.13; Si 0.13 -3.57 5.75; Si -0.14 -3.58 -5.77; Si 6.59 0.31 1.74; Si -6.60 0.31 -1.74; Si 3.29 -1.82 -5.75; Si -3.29 -1.82 5.77; Si 1.07 -6.35 2.95; Si -1.07 -6.35 -2.95; Si 0.99 6.83 1.63; Si -0.99 6.83 -1.63; Si -2.54 6.00 -3.17; Si -6.07 -2.61 3.17; Si 5.37 2.56 4.40; Si -5.37 2.56 -4.40; Si 1.04 -1.84 7.10; Si -1.07 -1.84 -7.10; Si 2.43 -0.09 -7.09; Si -2.43 -0.07 7.12; Si 1.55 5.94 -4.38; Si 3.58 3.35 5.73; Si -1.56 5.95 4.37; Si -3.59 3.35 -5.74; Si 0.13 5.03 5.75; Si -0.13 5.02 -5.77; Si -2.76 1.65 -7.15; Si 2.77 1.66 7.16; Si -0.71 3.35 7.15; Si 0.71 3.35 -7.19; Si -5.33 -1.83 -5.74; Si 5.33 -1.82 5.76; Si 0.63 7.66 -3.08; Si 5.03 3.37 -5.72; Si 0.68 -0.95 -8.42; Si 3.57 -5.24 5.71; Si -0.69 -0.95 8.46; Si 7.98 -0.95 3.08; Si 6.67 -0.07 -5.81; Si -6.67 -0.07 5.83; Si -0.70 -5.26 7.15; Si 1.03 2.50 8.49; Si 0.71 -5.25 -7.19; Si -1.04 2.49 -8.52; Si -4.17 -3.54 7.11; Si -0.20 -7.87 -4.48; Si 0.20 -7.88 4.48; Si 4.44 -3.54 7.11; Si -4.45 -3.53 -7.10; Si -1.54 -6.95 5.77; Si -7.07 1.67 -5.78; Si 2.74 -2.67 8.50; Si -2.77 -2.67 -8.51; Si 5.85 1.66 -7.14; Si -6.18 -0.09 -7.09; Si 6.18 -0.08 7.11; Si 4.15 0.75 -8.46; Si -4.13 0.78 8.51; Si -4.47 0.75 -8.47; Si 4.49 0.77 8.52; Si -2.45 4.21 8.47; Si -4.45 5.07 -7.11; Si 2.46 4.24 -8.51; Si -2.44 -4.40 8.47; Si -0.15 0.74 -9.83; Si 0.17 0.77 9.83; Si 1.04 6.77 7.10; Si -1.06 6.77 -7.10; Si 2.45 -4.37 -8.52; Si -1.57 -2.67 9.81; Si 1.53 -2.62 -9.84; Si 2.77 -6.95 7.15; Si 1.03 -6.11 8.48; Si -1.04 -6.12 -8.52; Si 3.60 -0.95 9.87; Si -3.64 -0.95 -9.89; Si 3.33 2.47 -9.81; Si -5.87 -2.67 8.50; Si -3.25 2.50 9.86; Si -2.77 5.94 -8.51; Si 1.88 4.21 9.84; Si -1.89 4.23 -9.86; Si 1.88 -4.40 9.84; Si -1.90 -4.38 -9.86; Si 4.97 -0.95 -9.88; Si -5.01 -0.94 9.87; Si 1.59 1.67 -11.12; Si -1.85 -0.16 -11.21; Si 1.87 -0.06 11.23; Si 0.68 7.66 -8.42; Si -5.28 2.47 -9.81; Si -1.53 1.64 11.22; Si 1.53 5.99 -9.84; Si 7.92 -0.95 8.46; Si 0.14 -3.55 11.17; Si -0.17 -3.54 -11.22; Si -3.27 -1.82 11.21; Si 3.18 -1.72 -11.26; Si -3.25 -6.11 9.86; Si 3.62 3.35 11.18; Si -3.59 3.31 -11.21; Si 0.14 5.05 11.17; Si -0.16 5.07 -11.22; Si 7.03 -2.68 9.81; Si 5.34 -1.82 11.21; Si 0.17 -7.83 9.83; Si -5.43 -1.72 -11.26; Si 0.96 -1.83 12.51; Si 5.02 3.31 -11.21; Si -2.42 -0.08 12.56; Si -1.18 -1.97 -12.62; Si 3.62 -5.25 11.18; Si 2.47 0.15 -12.65; Si -2.54 1.61 -12.54; Si 0.75 3.35 -12.52; Si 2.78 1.68 12.58; Si -0.66 3.35 12.61; Si -7.02 1.67 -11.12; Si -1.53 -6.97 11.22; Si -0.15 9.34 -9.83; Si 0.75 -5.26 -12.52; Si -0.66 -5.25 12.61; Si -4.15 -3.56 12.56; Si 4.46 -3.56 12.56; Si -0.72 -0.99 13.92; Si 3.92 5.01 -12.44; Si 6.19 -0.08 12.56; Si -0.62 2.08 -13.85; Si 6.07 1.61 -12.54; Si -6.14 0.15 -12.65; Si -1.85 8.45 -11.21; Si -4.69 5.01 -12.44; Si 1.13 2.58 13.99; Si -1.18 6.64 -12.62; Si 1.87 -8.67 11.23; Si 2.70 -2.63 13.84; Si -3.03 -2.81 -13.76; Si 0.93 0.41 -14.47; Si 4.30 0.96 -13.84; Si -4.31 0.96 -13.84; Si -4.13 0.76 13.94; Si 2.78 -6.93 12.58; Si 4.47 0.76 13.94; Si -7.65 -1.83 12.51; Si 2.36 4.18 -13.97; Si -0.22 -1.55 -14.71; Si -2.46 -4.46 13.93; Si 0.37 0.70 15.16; Si -3.03 5.80 -13.76; Si -5.90 -2.63 13.84; Si 1.13 -6.02 13.99; Si -0.62 -6.52 -13.85; Si -3.89 -1.01 -14.98; Si -1.76 -2.69 15.25; Si 3.55 -0.95 15.24; Si 4.72 -1.01 -14.98; Si -3.13 2.33 15.33; Si -6.25 4.19 -13.97; Si 6.15 -4.47 13.93; Si 3.85 2.85 -15.20; Si 1.38 -3.02 -15.59; Si 1.83 -4.16 15.37; Si 7.88 -0.99 13.92; Si -5.06 -0.95 15.24; Si 1.83 4.45 15.37; Si -4.76 2.85 -15.20; Si -1.09 2.85 -15.99; Si -0.22 7.06 -14.71; Si -1.96 -1.00 -16.21; Si -7.67 0.41 -14.47; Si -2.92 4.29 -15.59; Si -2.92 -4.32 -15.59; Si -1.28 1.50 16.48; Si 1.38 5.59 -15.59; Si 1.94 -0.12 16.69; Si 2.98 -1.55 -16.48; Si 1.83 0.41 -16.72; Si -3.13 -6.27 15.33; Si 0.00 -3.34 16.56; Si 6.85 -2.69 15.25; Si -1.09 -5.76 -15.99; Si 0.37 -7.90 15.16; Si -3.68 -2.22 16.57; Si 0.00 5.27 16.56; Si 4.93 -2.22 16.57; Si -5.63 -1.55 -16.48; Si -1.28 -7.11 16.48; Si -1.96 7.61 -16.21; Si -6.77 0.41 -16.72; Si 1.94 -8.72 16.69"}, "run_times": ["relaxations with the learned potential PET-MAD, which propose the guest's sites, 2 runs (216 to 252 atoms): 183 to 567 s each on 16 vCPUs (AMD EPYC).", "r²SCAN relaxation, 14 runs (216 to 217 atoms): 112 to 481 s each on 8 vCPUs (AMD EPYC).", "drawing starts for a learned potential, 2 runs (216 to 252 atoms): 4 to 16 s each on 4 vCPUs (AMD EPYC, Intel Xeon).", "relaxations with a learned potential, and not DFT, 2 runs (217 to 253 atoms): 7 to 54 s each on one shared H100.", "r²SCAN single point, with a search for lower electronic states, in the DFT code, 14 runs (216 to 253 atoms): 15 to 32 s each on one H200.", "r²SCAN relaxation, 21 runs (252 to 253 atoms): 117 to 388 s each on 16 vCPUs (AMD EPYC).", "r²SCAN single point, with a search for lower electronic states, in the DFT code (253 atoms): 31 s on one H100.", "r²SCAN band edges of the perfect crystal (2 atoms): 3 s on 16 vCPUs (AMD EPYC).", "HSE06 stresses of the perfect crystal, for its lattice, in the DFT code (2 atoms): 7 s on 16 vCPUs (AMD EPYC).", "HSE06 single point, with a search for lower electronic states, in the DFT code, 3 runs (252 to 253 atoms): 37 to 41 s each on one H200.", "HSE06 band edges of the perfect crystal (2 atoms): 5 s on 16 vCPUs (AMD EPYC).", "r²SCAN electronic permittivity of the perfect crystal (2 atoms): 3 s on 16 vCPUs (AMD EPYC).", "DD-PBE0 stresses of the perfect crystal, for its lattice, in the DFT code (2 atoms): 12 s on 16 vCPUs (AMD EPYC).", "DD-PBE0 single point, with a search for lower electronic states, in the DFT code, 3 runs (252 to 253 atoms): 37 to 42 s each on one H200.", "DD-PBE0 band edges of the perfect crystal (2 atoms): 5 s on 16 vCPUs (AMD EPYC).", "PBEsol stresses of the perfect crystal, for its lattice, in the DFT code (2 atoms): 3 s on 16 vCPUs (AMD EPYC).", "PBEsol single point, with a search for lower electronic states, in the DFT code, 3 runs (252 to 253 atoms): 13 to 17 s each on one H200.", "PBEsol band edges of the perfect crystal (2 atoms): 4 s on 16 vCPUs (AMD EPYC).", "r²SCAN relaxation, 24 runs (252 to 253 atoms): 11 to 20 s each on one H200.", "r²SCAN relaxation, 2 runs (252 to 253 atoms): 11 to 17 s each on one H100."]}